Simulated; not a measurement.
{"formula": "Y6PdSe3S2", "space_group": "C2/m", "property": "band gap", "method": {"name": "HSE06, without phonons or spin–orbit coupling", "program": "dft", "known_error": "In our tests HSE06 closed several narrow gaps, of up to 0.3 eV, and an optical one of 0.75 eV. A zero can also be false where the real crystal has a lower symmetry."}, "notes": ["The calculation keeps the crystal's symmetry, so it could miss a gap that needs orbitals or charges to order, or atoms to pair."], "structure": {"cell": {"a": 17.702, "b": 3.974, "c": 8.148, "beta": 103.7}, "sites": [["Y", "4i", 0.1652, 0, 0.0951], ["Y", "4i", 0.1704, 0, 0.5724], ["Y", "4i", 0.4966, 0, 0.7606], ["Pd", "2a", 0, 0, 0], ["Se", "2c", 0, 0, 0.5], ["Se", "4i", 0.3316, 0, 0.169], ["S", "4i", 0.3311, 0, 0.6633]], "relaxed_in": "r²SCAN", "starting_structure": "a calculated one from the Alexandria database"}, "values": {"band_gap_eV": 0.0}, "ground_state": {"method": "r²SCAN", "program": "dft", "energy_above_hull_meV_per_atom": 17, "band_gap_eV": 0.0, "magnetic_order": "none"}, "run_times": {"this_property": ["HSE06 single point with band energies (12 atoms, 80 k-points, bands at 12 k-points): 46 s on 16 vCPUs (AMD EPYC).", "HSE06 single point (12 atoms, 80 k-points): 35 s on 16 vCPUs (AMD EPYC).", "Together these used 22 vCPU-minutes."]}}